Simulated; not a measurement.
{"formula": "SrF2", "space_group": "Fm-3m", "property": "refractive index and optical absorption", "method": {"name": "r²SCAN by independent particles, moved to HSE06's gap, without excitons, local fields, phonons or spin–orbit coupling", "program": "dft", "known_error": "In our tests on 54 crystals with direct gaps over 1.2 eV, it missed the refractive index measured below the gap by 3% on average, while Abbe numbers were about a quarter too high, and absorption near the edge was often only half the measured."}, "notes": ["The onsets rest on HSE06's gap, which is too narrow in such halides, and leave out excitons, which lower a real edge and so take back part of that error. In our tests on five, that gap lay from 1.5 eV under the measured edge of absorption to 0.3 above it.", "The remaining notes are on the crystal's structure and ground state.", "The gap of a halide in r²SCAN is typically 25 to 35% too narrow, by our tests."], "structure": {"cell": {"a": 5.791}, "sites": [["Sr", "4a", 0, 0, 0], ["F", "8c", 0.25, 0.25, 0.25]], "relaxed_in": "r²SCAN", "starting_structure": "a calculated one from the Open Quantum Materials Database"}, "values": {"refractive_index_at_long_wavelengths": 1.46, "electronic_permittivity": 2.13, "refractive_index_at_589_nm": 1.47, "abbe_number": 110, "onset_of_direct_absorption_at_1_per_μm_eV": 9.12, "onset_above_band_gap_eV": 0.1, "onset_of_direct_absorption_at_10_per_μm_eV": 9.66, "direct_absorption_at_589_nm_per_μm": 0, "efficiency_of_an_ideal_solar_cell_0.5_μm_thick_by_direct_absorption_percent": 0.0}, "measured": ["The measured electronic permittivity is 2.07, on a single crystal (quoted by Rodnyi, Physics of the Solid State, 2024).", "The measured refractive index is 1.435, on a powder (Swanson et al., NBS Circular 539, 1955).", "An index that is measured with visible or near-infrared light lies above its long-wavelength limit, and the more so the nearer the light is to the gap.", "Measured: electronic permittivity 2.08 (fluorite).", "Measured: electronic permittivity 2.07 (fluorite, 80 K).", "Measured: refractive index 1.438 (at 538 nm).", "Measured: refractive index 1.438 (single crystal, at 589 nm, undoped, refractometer)."], "ground_state": {"method": "r²SCAN", "program": "dft", "energy_above_hull_meV_per_atom": 0, "magnetic_order": "none"}, "notes_on_the_results": {"notes": ["Every transition is moved up by 1.42 eV, which makes the least direct gap 9.12 eV, as in HSE06. The band gap in HSE06 is 9.02 eV, and without phonons nothing is absorbed between the two.", "The transition across r²SCAN's least direct gap, at Γ, is allowed: its Kane energy 2|p|²/m is 6.95 eV, as a mean over polarisations. That is summed over the 3 transitions within about 0.03 eV of the lowest.", "Up to 16 eV, the mean ε₂, smoothed by 0.1 eV, has 5 peaks, of which the lowest in energy and the most prominent are 1.3 at 11.4 eV, 2.1 at 12.2 eV, 3.9 at 13.2 eV and 2.8 at 15.3 eV.", "The remaining notes are on the crystal's structure and ground state.", "The crystal's relaxation began in space group Pnnm with 6 atoms in the primitive cell, and ended within 0.03 Å of the higher symmetry of space group Fm-3m."]}, "run_times": {"this_property": ["HSE06 single point with band energies (3 atoms, 5×5×5 k-mesh, bands at 4 k-points): 2 s on 16 vCPUs (AMD EPYC).", "r²SCAN single point with independent-particle optics (3 atoms, 7×7×7 k-mesh, 30 bands, k·p interpolation between the k-points): 15 s on 4 vCPUs (Intel Xeon).", "r²SCAN single point with independent-particle optics (3 atoms, 7×7×7 k-mesh, 1 k-point for the optics, 14 empty bands): 4 s on 4 vCPUs (Intel Xeon).", "Together these used 1.8 vCPU-minutes."]}}